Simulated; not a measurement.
{"formula": "Pd6Ag5S", "space_group": "Immm", "property": "relaxed structure and formation energy", "method": {"name": "r²SCAN", "program": "dft", "known_error": "On alloys and other crystals with few anions or none in our tests, it missed measured formation enthalpies by 0.05 eV per atom and volumes by 1.5% on average. Its competing phases and elements may have used any of our builds. Put on one zero, their energies agreed within 0.13 meV per atom in nine of ten, but about one magnetic run in fifty ended in another state."}, "notes": ["The hull is built from a list of measured and predicted phases of these elements, in the same method. Most of those were relaxed by a learned potential and then loosely by DFT, which in a few left the potential's cell as it was.", "In our tests the cohesive energies of 22 transition metals missed by 0.4 eV per atom on average, and a compound carries its elements' errors in proportion.", "The states at the Fermi level are averaged over about 0.1 eV.", "A label such as Pd1 counts that element's sites, in the structure's order.", "The formation energy is relative to fcc Pd (ferromagnetic in r²SCAN, unlike the real metal; the moments lower that metal by about 10 meV per Pd atom), fcc Ag and orthorhombic S₈.", "Our list of phases has no other structure of this formula, so none was compared."], "structure": {"cell": {"a": 4.377, "b": 6.941, "c": 12.532}, "sites": [["Pd", "4g", 0, 0.2972, 0], ["Pd", "8l", 0, 0.2151, 0.3501], ["Ag", "2b", 0, 0.5, 0.5], ["Ag", "4i", 0, 0, 0.1525], ["Ag", "4j", 0.5, 0, 0.2975], ["S", "2c", 0.5, 0.5, 0]], "relaxed_in": "r²SCAN", "before_relaxation": {"source": "a guess, made by putting other elements into a known structure and scaling its cell", "space_group": "Immm", "cell": {"a": 4.255, "b": 7.263, "c": 12.526}, "sites": [["Pd", "4g", 0, 0.2741, 0], ["Pd", "8l", 0, 0.235, 0.3393], ["Ag", "2b", 0, 0.5, 0.5], ["Ag", "4i", 0, 0, 0.1583], ["Ag", "4j", 0.5, 0, 0.3116], ["S", "2c", 0.5, 0.5, 0]]}}, "values": {"formation_energy_eV_per_atom": -0.098, "energy_above_hull_meV_per_atom": 48, "cohesive_energy_eV_per_atom": 3.59, "band_gap_eV": 0.0, "states_at_fermi_level_per_eV_per_atom": 0.33, "unenhanced_sommerfeld_coefficient_mJ_per_K2_per_mol_of_atoms": 0.79, "density_g_per_cm3": 10.55, "volume_Å3_per_atom": 15.86, "magnetic_order": "none", "dimensions_of_bonding": 3, "is_polar": false, "nearest_neighbours_Å": {"Pd–S": 2.4, "Pd–Ag": 2.71}, "neighbours": {"Pd1": "2 S at 2.60 Å, 6 Ag (2 at 2.81, 2 at 2.90 and 2 at 3.01 Å) and 5 Pd (1 at 2.82 and 4 at 2.89 Å)", "Pd2": "1 S at 2.40 Å, 7 Ag at 2.71 to 2.95 Å and 3 Pd (2 at 2.89 and 1 at 2.99 Å)", "Ag1": "8 Pd (4 at 2.73 and 4 at 3.01 Å) and 4 Ag at 2.91 Å [cuboctahedron]", "Ag2": "8 Pd (2 at 2.81, 2 at 2.89 and 4 at 2.95 Å) and 4 Ag (2 at 2.84 and 2 at 2.91 Å) [distorted cuboctahedron]", "Ag3": "8 Pd (2 at 2.71, 4 at 2.73 and 2 at 2.90 Å) and 2 Ag at 2.84 Å", "S": "8 Pd (4 at 2.40 and 4 at 2.60 Å) [SPd₈ cube]"}, "lowest_mixture_of_other_formulas": [{"formula": "Pd4Ag5", "space_group": "C2/m", "share_of_atoms": 0.536, "formation_energy_eV_per_atom": -0.076, "structure_is_from": "Alexandria"}, {"formula": "Pd3AgS", "space_group": "Pa-3", "share_of_atoms": 0.417, "formation_energy_eV_per_atom": -0.244, "structure_is_by_analogy": true}, {"formula": "PdAg3", "space_group": "P4/mmm", "share_of_atoms": 0.048, "formation_energy_eV_per_atom": -0.075, "structure_is_by_analogy": true}], "energy_above_that_mixture_meV_per_atom": 48}, "notes_on_the_results": {"notes": ["DFT reaches this structure both by itself and after a learned potential has taken the relaxation's first steps. No distortion of lower symmetry was looked for, except any that an order of spins or orbitals brings, so the crystal may be unstable against one.", "No lower state came from starting with parallel spins."]}, "run_times": {"relaxation_and_ground_state": ["The learned potential PET-MAD, first guess at the structure, which DFT may not use (12 atoms): 13 s on 4 vCPUs (AMD EPYC).", "r²SCAN single point, 5 runs (12 atoms): from 16 s (192 k-points, light settings) to 34 s (192 k-points, spin-polarised, light settings) on 4 vCPUs (Intel Xeon), summing to 2.3 min.", "r²SCAN single point (12 atoms, 480 k-points): 15 s on 16 vCPUs (Intel Xeon).", "r²SCAN relaxation, 2 runs (12 atoms): 7 s (192 k-points, 5 steps) and 10 s (480 k-points, 4 steps) on 16 vCPUs (AMD EPYC).", "r²SCAN relaxation (12 atoms, 96 k-points, 5 steps): 40 s on 4 vCPUs (Intel Xeon).", "r²SCAN single point with band energies (12 atoms, 240 k-points, bands at 193 k-points): 10 s on 16 vCPUs (AMD EPYC).", "Together these used 24 vCPU-minutes."]}}